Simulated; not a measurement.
{"formula": "Na6MnO4", "space_group": "P6_3mc", "property": "magnetic ordering temperature, exchange couplings and magnons", "method": {"name": "r²SCAN+U (U = 1.7 eV on Mn) fit to collinear orders' energies, with a classical Monte Carlo", "program": "The DFT code and UppASD 6.0.2", "known_error": "On oxides and fluorides with a U it was mostly too low, and came within a quarter of the measured ordering temperature for 7 of 9 in our first test but only 1 of 11 in a second, where it gave 0.1 to 2 times the measured one, and it was far too high for a ferromagnetic iodide."}, "notes": ["These values belong to the calculated collinear order, which may well not be the real one, and another order would have others.", "The couplings are from the energies of collinear orders, with the relaxed crystal held. 11 runs were made, in cells of up to 44 atoms. The k-meshes have 18 to 36 points.", "The model leaves out anisotropy, which can hold a collinear order against a small gain.", "The Curie–Weiss temperature is much rougher than an ordering temperature, and can have the wrong sign where couplings compete.", "A coupling's neighbours are the number of such pairs that an atom of its first site has, on average.", "With the same couplings, quantum spins S would have mean-field and Curie–Weiss temperatures (S + 1)/S times as large as these classical ones.", "With a U the couplings and magnons may still be too strong. Classical spins order too low, which can hide that in the temperature.", "The remaining notes are on the crystal's structure and ground state.", "In our tests on oxides of divalent Mn or Ni, the gap in r²SCAN with a U was mostly too narrow, by up to 1.8 eV.", "r²SCAN+U can choose the wrong magnetic order, or give one to a crystal that really has none."], "caution": "Some of these results are doubtful; see the notes after them.", "structure": {"cell": {"a": 7.636, "c": 5.867}, "sites": [["Na", "6c", 0.1401, 0.8599, 0], ["Na", "6c", 0.4616, 0.5384, 0.3316], ["Mn", "2b", "1/3", "2/3", 0.7262], ["O", "2b", "1/3", "2/3", 0.0697], ["O", "6c", 0.1869, 0.8131, 0.6088]], "relaxed_in": "r²SCAN+U (U = 1.7 eV on Mn)", "starting_structure": "a calculated one from the Materials Project"}, "values": {"curie_temperature_K": null, "mean_field_temperature_K": null, "curie_weiss_temperature_K": -2.1, "model_keeps_the_order": false, "magnon_bandwidth_meV": null, "mean_spins_with_what_they_induce_μB": {"Mn": 5.0}, "chief_couplings": [{"pair": "Mn–Mn", "distance_Å": 5.3, "neighbours": 6, "J_meV": 0.09}, {"pair": "Mn–Mn", "distance_Å": 5.87, "neighbours": 2, "J_meV": 0.01}, {"pair": "Mn–Mn", "distance_Å": 7.64, "neighbours": 6, "J_meV": -0.13}, {"pair": "Mn–Mn", "distance_Å": 9.29, "neighbours": 6, "J_meV": -0.05}]}, "ground_state": {"method": "r²SCAN+U", "program": "dft", "energy_above_hull_meV_per_atom": 14, "magnetic_order": "ferromagnetic", "kind_of_order_is_decided_in_this_method": false}, "notes_on_the_results": {"notes": ["They are fitted to E = −Σ J e·e over pairs of unit vectors, so a positive J favours parallel spins. There are 4 couplings, out to 9.3 Å, which take in those of longer bonds. The fit misses the energies by 0.01 meV per spin, where those energies span 0.88 meV per spin. One of the orders lies 0.65 meV per spin below the calculated order.", "All of one atom's couplings add up to: Mn −0.55 meV.", "Cooled in UppASD, the model ends in another collinear order, 0.65 meV per spin below this order. In that state the Mn–Mn pairs at 7.64 Å that are parallel in this order have a mean cosine of −0.34, and the Mn–Mn pairs at 9.29 Å that are parallel in this order have a mean cosine of −1.00.", "In a classical Monte Carlo (UppASD) the cooled state orders at 1.8 K, against 2.9 K in mean field. Since that state isn't the collinear order that was calculated, neither of its temperatures is given as a value. The order's stiffness depends on distant couplings, which stand in for all longer ones, so the Monte Carlo's figure is rough.", "The remaining notes are on the crystal's structure and ground state.", "The magnetic order is undecided, since the lowest states are too close to rank with confidence.", "The gap depends on the order: in r²SCAN+U and on the same k-points, another state, with opposed spins and no net moment, has a gap that is 0.14 eV wider."]}, "run_times": {"this_property": ["r²SCAN+U single point, 3 runs (spin-polarised): from 23 s (22 atoms, 36 k-points) to 43 s (44 atoms, 18 k-points) on 4 vCPUs (AMD EPYC), summing to 91 s.", "r²SCAN+U single point, 8 runs (44 atoms, spin-polarised): from 17 s to 33 s (both of those: 18 k-points) on 16 vCPUs (AMD EPYC), summing to 2.9 min.", "UppASD, classical Heisenberg Monte Carlo temperature scan with the model's ground state (2 spins and 20 couplings per cell, supercells of some thousands of spins): 38 s on 16 vCPUs (AMD EPYC).", "Together these used 63 vCPU-minutes."]}}